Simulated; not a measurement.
{"formula": "AgCuCdSiS4", "space_group": "I-4", "property": "point defect", "of": {"defect": "Ag vacancy"}, "method": {"name": "HSE06 supercell at one k-point, with the atoms held where r²SCAN left them after a search in PBEsol, and corrected for its size", "program": "VASP 6.6.1, with our DFT code for the band gap and the permittivities, and pydefect 0.10.1 for the correction", "known_error": "This sort of defect wasn't checked systematically, but donors' levels deeper than 0.1 eV were 0.3 eV from measured ones on average, and anion vacancies' 0.5 eV."}, "notes": ["Charges from +1 to −1 were calculated, in a supercell of 48 atoms whose images lie 10.3 Å apart. There, at one mean-value k-point, away from Γ, VASP relaxed six defect structures with PBEsol, and then, with r²SCAN, the best at each charge that the defect held. A relaxation stops, often at its first step in the second functional, once it is predicted to gain under 4 meV more in the first or 8 meV in the second, and that gain is counted. One that runs out of steps may have up to 50 meV left. The size correction (after Kumagai and Oba) uses a static permittivity of 8.5 to 9.9 by axis.", "A shallow level's depth isn't the hybrid's own, since the model takes its mass and permittivity from the study in r²SCAN.", "The remaining notes are on the crystal's structure and ground state.", "r²SCAN puts Cu's and Ag's filled d levels too high, so such a compound's gap is typically 0.6 to 1.1 eV too narrow, and can close."], "caution": "Some of these results are doubtful; see the notes after them.", "structure": {"cell": {"a": 5.555, "c": 10.663}, "sites": [["Ag", "2a", 0, 0, 0], ["Cu", "2b", 0, 0, 0.5], ["Cd", "2c", 0, 0.5, 0.25], ["Si", "2d", 0, 0.5, 0.75], ["S", "8g", 0.1992, 0.2644, 0.6291]], "relaxed_in": "r²SCAN", "starting_structure": "a calculated one from the Open Quantum Materials Database"}, "values": {"host_band_gap_eV": 2.12, "stable_charges": [0, -1], "transition_levels": [{"charges": "0/-1", "above_valence_band_eV": 0.15, "below_conduction_band_eV": 1.97, "kind": "shallow acceptor"}]}, "ground_state": {"method": "r²SCAN", "program": "our DFT code", "energy_above_hull_meV_per_atom": 11, "magnetic_order": "none"}, "notes_on_the_results": {"notes": ["VASP then ran HSE06 on two of the defect's structures and on the perfect cell, with the atoms held. Those are the states that were stable in r²SCAN or might become so, and the hybrid hasn't tested any other charge. The valence-band top is the perfect cell's highest level, moved by r²SCAN's step from its k-point to the true top, and the gap of 2.1 eV is HSE06's by our DFT code.", "As the Fermi level rises through the gap, the defect's charge goes from 0 to −1. (0/−1) is shallow: no deeper state of its hole was found, and a hydrogen-like model with a calculated band mass of 0.95 free-electron masses binds it by roughly 0.15 eV. No positive state was found to be stable in the gap.", "Counting from the valence-band top, the study from r²SCAN's energies, in the same gap, has (0/−1) shallow, about 0.15 eV from the valence-band top by a hydrogen-like model.", "At a charge of −1, its 4 nearest S (at first 2.53 Å away) move about 0.15 Å inwards.", "In HSE06 some of the charge is in a band at a charge of 0, so that state is left out.", "These further numbers aren't settled. A state at a charge of 0 isn't counted, since some of the charge is in a band. If it is counted, then by HSE06's own states, at 0 and −1, (0/−1) lies 0.23 eV above the valence-band top. The energy of so spread a hole depends on the cell. At its one k-point, the perfect crystal's highest filled level lies 0.08 eV below the valence-band top, and the hole gains up to 0.13 eV by exchange with itself."]}, "run_times": {"this_property": ["Our DFT code, r²SCAN single point (8 atoms, 4×4×4 k-mesh): 8 s on 4 vCPUs (AMD EPYC).", "Our DFT code, HSE06 single point with band energies (8 atoms, 5×5×5 k-mesh, bands at 1 k-point): 57 s on 16 vCPUs (AMD EPYC).", "Our DFT code, r²SCAN single point with band energies (8 atoms, 128 k-points, bands at 4 k-points): 10 s on 4 vCPUs (AMD EPYC).", "Our DFT code, r²SCAN DFPT Γ-point phonons, permittivity and Born charges with their ground state (8 atoms, 128 k-points, further k-points of its own for the field's response): 43 s on 16 vCPUs (AMD EPYC).", "pydefect, finite-size charge corrections, 6 runs: 2 to 3 s each on 4 vCPUs (AMD EPYC), summing to 15 s.", "Its runs, timed or not, include those on the perfect crystal, and the semilocal search for the defect's structures."]}}